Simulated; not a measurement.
{"formula": "CaPd2Al", "space_group": "Pmmn", "property": "orbital make-up of the electronic states", "method": {"name": "r²SCAN, with Löwdin's projections of the states", "program": "our DFT code", "known_error": "In our tests on 61 crystals, our DFT code and VASP agreed within 0.05 eV on a centre and 1 point on a share nine times in ten, but another choice of orbitals often changes a share by 10 to 60% of itself, and typically moves a centre by 0.1 eV, or by 0.3 for an early metal's d and 0.7 for a metal's p."}, "notes": ["Our DFT code projects the states on free atoms' orbitals, made orthogonal by Löwdin's method, and our own script averages over energy, so counts and shares are approximate.", "A shell's centre is the mean energy of the middle 80% of its filled states, over all its element's atoms, and its marks are the means around their 10% and 90% points. Its count includes its share of the bonds, so a formally empty shell has one too.", "Energies are from the Fermi level, and states are counted down to −12 eV, or −17 for Al 3p. A shell may have gaps between its marks, so its centre is a mean and needn't be a level. Weight in a distant band can pull a mark far out, and the centre too.", "Densities of states are of both spins, and are converged to about 5%, except beside narrow peaks and in dips. Those at the Fermi level are averaged over about 0.1 eV, so beside a steep edge they take in its tail.", "The rest of the states lies in shells that aren't named, such as most elements' outer s, or in no orbital, as between the atoms. Most metals' empty p shells aren't projected on, so their neighbours' counts and shares take in part of that weight.", "The empty d shell of Ca is projected on for the shares, and not for the counts.", "The d shell of Ca is wide enough to take in part of the neighbours' states, so its weight at the Fermi level can be too high."], "structure": {"origin_choice": 2, "cell": {"a": 4.272, "b": 6.74, "c": 5.563}, "sites": [["Ca", "2a", 0.25, 0.25, 0.1526], ["Pd", "4e", 0.25, 0.0473, 0.6503], ["Al", "2b", 0.25, 0.75, 0.3591]], "relaxed_in": "r²SCAN", "starting_structure": "a calculated one from the Alexandria database"}, "values": {"filled_shells": {"Pd 4d": {"electrons_per_atom": 9.5, "centre_eV": -3.26, "lower_mark_eV": -4.7, "upper_mark_eV": -2.0}, "Al 3p": {"electrons_per_atom": 2.3, "centre_eV": -2.84, "lower_mark_eV": -4.9, "upper_mark_eV": -0.4}}, "states_at_the_fermi_level_per_eV_per_atom": 0.31, "mean_states_per_eV_per_atom_in_ranges_from_the_fermi_level": {"−1.5 to 0 eV": 0.35, "−0.3 to 0 eV": 0.28, "0 to 0.3 eV": 0.37, "0 to 1.5 eV": 0.43}, "shares_at_the_fermi_level_percent": {"Al 3p": 41, "Pd 4d": 19, "Ca 3d": 14, "the rest": 26}, "states_at_the_fermi_level_per_eV_per_atom_of_its_element": {"Ca 3d": 0.17, "Pd 4d": 0.12, "Al 3p": 0.5}}, "ground_state": {"method": "r²SCAN", "program": "our DFT code", "energy_above_hull_meV_per_atom": 62, "magnetic_order": "none"}, "notes_on_the_results": {"notes": ["Within 1.5 eV of the Fermi level the density of states, per eV and atom and averaged over about 0.1 eV, is highest (0.49) at +1.20 eV. Within 1.5 eV of the Fermi level it is lowest (0.27) at −0.20 eV."]}, "run_times": {"this_property": ["Our DFT code, r²SCAN single point with density of states, 2 runs (8 atoms, 336 k-points, 1,800-point k-mesh for the density of states): 15 to 23 s each on 16 vCPUs.", "Of these, the runs added for the analysis of the shells (methods run: r²SCAN) used 4.0 vCPU-minutes.", "Of these, the runs added for the analysis of the Fermi level (methods run: r²SCAN) used 6.1 vCPU-minutes.", "A calculation may also rest on runs that weren't added for it."]}}